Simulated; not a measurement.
{"formula": "Ag2CdGeS4", "space_group": "Pmn2_1", "property": "surface energy and band edges", "of": {"face": "(0 1 0)", "termination": "Ag2S2, with GeS at 1.08 Å beneath it as cut"}, "method": {"name": "r²SCAN on a slab, with HSE06 for the band edges that are marked so", "program": "dft", "known_error": "In our tests on ten faces, ionisation energies were on average 0.4 eV off in HSE06 and 0.8 in r²SCAN, and up to 1.1 and 1.7 too low (MgO), and seven faces' affinities 0.3 and 0.4 eV off on average, and up to 0.9 and 1.2; the surface energy is untested."}, "notes": ["The cut breaks 7.7 Ag–S (2.56 Å) bonds per nm², for the two new faces together.", "The slab is bare and stoichiometric. A learned potential (PET-OMat) chose its cut and starting positions, from which r²SCAN relaxed it, with its middle held. A reconstruction may have been missed.", "The remaining notes are on the crystal's structure and ground state.", "r²SCAN puts Cu's and Ag's filled d levels too high, so such a compound's gap is typically 0.6 to 1.1 eV too narrow, and can close."], "structure": {"cell": {"a": 7.785, "b": 7.102, "c": 6.654}, "sites": [["Ag", "4b", 0.2411, 0.1729, 0], ["Cd", "2a", 0, 0.3583, 0.4805], ["Ge", "2a", 0, 0.6739, 0.9847], ["S", "2a", 0, 0.3818, 0.8652], ["S", "2a", 0, 0.6802, 0.3191], ["S", "4b", 0.2318, 0.8313, 0.8779]], "relaxed_in": "r²SCAN", "starting_structure": "a calculated one from the Materials Project", "slab": {"atoms": 48, "thickness_A": 21.3, "surface_cell": {"a": 6.65, "b": 7.79, "gamma": 90.0}}}, "values": {"surface_energy_J_per_m2": 0.21, "ionisation_energy_eV": 5.68, "electron_affinity_eV": 4.6, "ionisation_energy_hse06_eV": 6.12, "electron_affinity_hse06_eV": 4.36, "gap_at_face_eV": 1.08, "tensile_surface_stress_averaged_over_directions_N_per_m": 0.1, "outer_atoms_move_out_from_slab_middle_A": {"Ag": -0.55, "S": 0.13}}, "ground_state": {"method": "r²SCAN", "program": "dft", "energy_above_hull_meV_per_atom": 0, "magnetic_order": "none"}, "run_times": {"this_property": ["The learned potential PET-OMat, first guess at the structure, which DFT may not use (16 atoms): 12 s on 4 vCPUs (AMD EPYC).", "The learned potential PET-OMat, screening and relaxations of candidate slabs, 3 runs (at most 128 atoms): from 53 s (1 face) to 4.6 min (14 faces) on 16 vCPUs, summing to 7.0 min.", "r²SCAN relaxation in a fixed cell, 5 runs (cell with vacuum): from 35 s (32 atoms, 9 k-points, 3 steps) to 3.2 min (64 atoms, 3 k-points, 6 steps) on 16 vCPUs (AMD EPYC), summing to 9.4 min.", "r²SCAN single point, 7 runs: from 11 s (16 atoms, 48 k-points) to 66 s (32 atoms, 8 k-points, cell with vacuum) on 4 vCPUs, summing to 4.2 min.", "r²SCAN single point, 3 runs (cell with vacuum): from 36 s (48 atoms, 8 k-points) to 99 s (64 atoms, 8 k-points) on 16 vCPUs (AMD EPYC), summing to 3.8 min.", "r²SCAN single point with band energies, 2 runs (48 atoms, cell with vacuum): 1.8 min (8 k-points, bands at 14 k-points) and 3.9 min (12 k-points, bands at 16 k-points) on 16 vCPUs.", "r²SCAN single point with band energies, 2 runs (16 atoms, bands at 1 k-point): 9 s (24 k-points) and 15 s (54 k-points) on 4 vCPUs (AMD EPYC).", "HSE06 single point, 3 runs: from 2.4 min (16 atoms, 54 k-points) to 8.4 min (32 atoms, 4 k-points, cell with vacuum) on 16 vCPUs (AMD EPYC), summing to 15 min.", "Together these used 11 vCPU-hours.", "These runs were for 3 cuts of its faces together."]}}